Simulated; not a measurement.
{"formula": "MgGa2SnAs4", "space_group": "I-42m", "property": "point defect", "of": {"defect": "Mg vacancy"}, "method": {"name": "r²SCAN+rVV10 supercell at one k-point, searched from several starting structures in PBEsol, corrected for its size, and set against HSE06's band edges", "program": "VASP 6.6.1, with our DFT code for the band edges and the permittivity, and pydefect 0.10.1 for the correction", "known_error": "This sort of defect wasn't checked systematically, but donors' levels deeper than 0.1 eV were 0.4 eV from measured ones on average, and anion vacancies' 0.6 eV; formation energies were 0.5 eV off for Schottky and Frenkel pairs, nearly all in halides, and a like calculation of neutral oxygen vacancies was 0.8 eV off."}, "notes": ["Charges from +4 to −2 were calculated, in a supercell of 48 atoms whose images lie 10.9 Å apart. There, at one mean-value k-point, away from Γ, VASP relaxed 26 defect structures with PBEsol, and then, with r²SCAN+rVV10, the best at each charge that the defect held. A relaxation stops, often at its first step in the second functional, once it is predicted to gain under 4 meV more in the first or 8 meV in the second, and that gain is counted. One that runs out of steps may have up to 50 meV left. The size correction (after Kumagai and Oba) uses a static permittivity of 13.2 to 13.4 by axis.", "At a charge of 0 or above, the vacancy's holes can bond the anions around it in many ways. So further starting structures brought those anions together, or moved one towards the empty site. The most promising new structures, if any, were also relaxed in r²SCAN+rVV10, and count where it finds them clearly lower. A still lower one isn't ruled out.", "The remaining notes are on the crystal's structure and ground state.", "With spin–orbit coupling a gap in r²SCAN+rVV10 is usually too narrow, so it needn't be nearer the real one than the gap without."], "caution": "Some of these results are doubtful; see the notes after them.", "structure": {"cell": {"a": 5.819, "c": 11.735}, "sites": [["Mg", "2a", 0, 0, 0], ["Ga", "4d", 0, 0.5, 0.25], ["Sn", "2b", 0, 0, 0.5], ["As", "8i", 0.2471, 0.2471, 0.1333]], "relaxed_in": "r²SCAN+rVV10", "starting_structure": "a calculated one from the Alexandria database"}, "values": {"host_band_gap_eV": 1.17, "stable_charges": null, "transition_levels": [{"charges": "+2/0", "above_valence_band_eV": null, "below_conduction_band_eV": null}, {"charges": "0/-1", "above_valence_band_eV": null, "below_conduction_band_eV": null}, {"charges": "-1/-2", "above_valence_band_eV": 0.34, "below_conduction_band_eV": 0.83}], "formation_energy_with_fermi_level_at_valence_band_top_eV": {"+4": 2.15, "+3": 2.02, "+2": 1.55, "+1": 2.18, "0": null, "-1": 2.52, "-2": 2.86}, "formation_energy_with_fermi_level_in_mid_gap_eV": null, "growth_for_these_energies": {"favours_the_defect": "most", "chemical_potentials_from_elements_at_0_K_eV": {"Mg": -1.4}, "in_equilibrium_with": ["the phases into which the crystal would decompose, in its place", "solid MgSnAs₂ from the Materials Project", "solid SnAs from the Materials Project", "solid SnAs₃ (structure by analogy)"]}, "opposite_growth": {"chemical_potentials_from_elements_at_0_K_eV": {"Mg": -1.15}, "in_equilibrium_with": ["the phases into which the crystal would decompose, in its place", "elemental Sn", "solid MgSnAs₂ from the Materials Project", "solid Mg₃As₂ from the Materials Project"], "adds_to_formation_energy_eV": 0.25}, "unpaired_electrons": {"+2": 0, "0": 0, "-1": 1, "-2": 0}, "capture_of_a_carrier": {"charge_before": 1, "captures": "hole", "zero_phonon_line_eV": 0.63, "relaxation_energy_eV": 0.42, "mean_phonon_energy_meV": 14, "huang_rhys_factor": 29.8, "classical_barrier_to_nonradiative_capture_eV": 0.03, "emission_peak_if_radiative_eV": null, "emission_width_at_300_K_eV": null}}, "ground_state": {"method": "r²SCAN+rVV10", "program": "our DFT code", "energy_above_hull_meV_per_atom": 24, "magnetic_order": "none"}, "notes_on_the_results": {"notes": ["Aligned by the mean electrostatic potential, HSE06's valence-band top lies 0.17 eV below r²SCAN+rVV10's, and its conduction-band bottom 0.19 eV above r²SCAN+rVV10's, whose gap is 0.81 eV with the supercell's settings. These values leave out spin–orbit coupling, which narrows the ground state's gap by 0.10 eV. Unless it is said below, a deep level stays put while those edges move, so its depth changes by that edge's shift.", "At a charge of −1 the hole has a wide orbital made of the band's own states, so that hole's energy is counted from the valence-band top, and moves with it from r²SCAN to HSE06.", "At a charge of −2, its 4 nearest As (at first 2.57 Å away) move about 0.3 Å inwards. At a charge of −1, with one unpaired electron and 53% of the atoms' spin on two As, its 4 nearest As (at first 2.57 Å away) move about 0.25 Å inwards. At a charge of +2, one As atom nearby moves 2.3 Å, into the empty site, and then has 3 As at 2.51 to 2.61 Å.", "At a charge of 0 it or the atoms near it can rearrange, but the best such structure that was found misses being stable by 0.27 eV where it comes nearest: one As atom nearby moves 1.3 Å towards the site, and then has 3 As at 2.63 to 3.18 Å, 1 Ga at 2.69 Å and 1 Sn at 2.79 Å.", "These energies put the crystal 24 meV per atom above its competing phases of other formulas, which is within the functional's error, so it is taken as level with them, which narrows the chemical potentials' range or fixes them.", "At a charge of +1 the defect can capture a hole from the valence-band top, which frees 0.63 eV. The atoms then move, by 5.3 amu^½ Å in mass-weighted distance, and give 0.42 eV to phonons, so the emission peaks at 0.21 eV. Of that relaxation, 0.05 eV is the correction for the cell's size, mostly for the ions' polarisation beyond it. The motion and its forces are only those within the cell. By the forces that set off that motion, the phonons' mean energy is 14 meV, and so the Huang–Rhys factor is 30. That makes the band 0.18 eV wide at half its height in the cold, and 0.35 eV at 300 K. The two states' parabolas cross 0.03 eV up, which is the classical barrier to capture without light. Any error in HSE06's gap passes into these energies. This capture is at the level (+2/+1), 0.63 eV above the valence-band top and 0.54 eV below the conduction-band bottom. That isn't among the levels above, since the state at a charge of +1 misses being stable by 0.30 eV where it comes nearest. In that state, with one unpaired electron and 34% of the atoms' spin on one Ga, one As atom nearby moves 2.2 Å, into the empty site, and then has 3 As at 2.53 to 2.65 Å. Stiff modes rule the phonons' mean energy, so the Huang–Rhys factor is a lower bound. By these energies so much of what the capture frees goes to phonons that it would hardly give light, so its peak and width are only for information. In our tests in GaN, this method's emission peaks were 0.15 to 0.9 eV too low.", "The closed shell at a charge of 0 came out unstable beside a stable open one, from whose structure it wasn't started. So a lower form or spin of it may have been missed, and its energy and levels aren't settled. That charge may be the lowest in mid-gap, so the energy there isn't settled.", "These numbers aren't settled, and are only for information. The charges that came out stable are +2, −1 and −2. With the Fermi level at the valence-band top, the formation energy came out at 2.46 eV at a charge of 0. Counted from the valence-band top, the runs put the level (+2/−1) at 0.32 eV. In mid-gap the formation energy came out at 1.69 eV.", "At a charge of +3, where it isn't stable, the last carriers may be the band's own, which only so small a cell holds near the defect. At a charge of +2 it has in effect become As on Mg's site beside a vacancy of As. No barrier to that change was calculated, so a plain vacancy may persist, with other levels. Only the nearest neighbours are listed, so longer bonds may be left out.", "The remaining notes are on the crystal's structure and ground state.", "At its size, the gap in r²SCAN+rVV10 is typically 20 to 40% too narrow, by our tests, and can be under half the real one."]}, "run_times": {"this_property": ["Our DFT code, r²SCAN single point, 2 runs (8 atoms): 5 s (75 k-points) and 13 s (200 k-points) on 4 vCPUs (Intel Xeon).", "Our DFT code, r²SCAN single point with band energies, 3 runs (8 atoms): from 6 s (5×5×5 k-mesh, bands at 4 k-points) to 12 s (147 k-points, bands at 70 k-points) on 4 vCPUs, summing to 28 s.", "Our DFT code, HSE06 single point with band energies (8 atoms, 75 k-points, bands at 1 k-point): 58 s on 16 vCPUs (Intel Xeon).", "Our DFT code, r²SCAN DFPT Γ-point phonons, permittivity and Born charges with their ground state (8 atoms, 147 k-points, further k-points of its own for the field's response): 62 s on 16 vCPUs (AMD EPYC).", "pydefect, finite-size charge corrections, 28 runs: 2 to 3 s each on 4 vCPUs (Intel Xeon), summing to 70 s.", "Its runs, timed or not, include those on the perfect crystal, and any on an element, but not those behind its hull of competing phases."]}}